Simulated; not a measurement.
{"material": "amorphous As₃₇Te₆₃", "family": "selector and phase-change alloys", "design": {"base": "Te", "second": "As", "second_percent": 37, "third": null, "third_percent": 0, "fourth": null, "fourth_percent": 0}, "nominal_atomic_percent": {"As": 37.0, "Te": 63.0}, "method": "One cell of this glass, which learned potentials quenched from the melt and DFT then relaxed. One cell's values scatter about the glass's. The melts were cooled under a load, which was chosen to bring six trial glasses near their measured densities. So fast a quench leaves more disorder than a real glass has, and the composition may really crystallise or unmix. VASP then calculated the cells in r²SCAN+rVV10 at one k-point, without spin. A cell counts as relaxed if no force is over 0.15 eV/Å. A learned potential proposes how the ions follow a strain or a field, and directions in which it slides are pinned. That can leave one cell's modulus a fifth too high. The moduli are Voigt's averages, an upper bound. Neighbours are counted within 0.4 Å of the sum of their covalent radii but not across four-membered rings, and their means are over the atoms. The mean bond length averages each kind of bond's median. The formation energy is from the elements' crystals and molecules, whose runs had their own cutoff and k-meshes, with no correction. The electrons' responses are plain r²SCAN's. The spectrum is of independent electrons on a finer mesh, with the empty bands raised by HSE06's shift. Tauc's line is fitted where α is 100,000 to 400,000 per cm. The index is at 1550 nm, from that spectrum alone. The index leaves out the defects' absorption, below the Tauc gap or under 0.25 eV in r²SCAN. A nearly gapless cell's index can be a fifth from the others'.", "check_against_measurements": {"summary": "Against measurements on chalcogenide films and glasses, this method's mean error, and its root-mean-square error in a change, were: density 3% low and 4% (32 cases, and 1 with no value); Young's modulus 14% low and 20% (32 cases); index 7% high and 11% (18 cases); dielectric constant κ 4% high and 24% (8 cases, and 2 with no value); Tauc gap 22% low and 29% (27 cases). Over amorphous materials of all sorts, they were 1% high and 2% for 50 bond lengths, and 1% high and 13% for 53 coordination numbers. Between like materials the Tauc gap did no better than predicting no change. There were too few cases to judge dielectric constant κ. No formation energy or thermal conductivity was compared.", "properties": {"density": {"bar": "met", "least_change_taken_as_resolved": "10%"}, "Young's modulus": {"bar": "missed, with an error in a change of 20%, against a bar of 13% and 44% for predicting no change", "least_change_taken_as_resolved": "22%"}, "refractive index": {"bar": "missed, with an error in a change of 11%, against a bar of 3.5% and 22% for predicting no change", "least_change_taken_as_resolved": "13%"}, "mean bond length": {"bar": "missed, with an error in a change of 2.7% among films, against a bar of 2% and 22% for predicting no change", "least_change_taken_as_resolved": "4%"}, "mean coordination number": {"bar": "missed, with an error in a change of 13% (15% among films), against a bar of 10% and 69% for predicting no change", "least_change_taken_as_resolved": "17%"}}, "failed": {"Tauc gap, between like materials": "an error in a change of 29%, against a bar of 9% and 24% for predicting no change"}}, "atoms_in_the_cell": {"As": 36, "Te": 62}, "density_g_per_cm3": 5.419, "youngs_modulus_gpa": 19.451, "mean_coordination": 2.429, "mean_bond_length_angstrom": 2.672, "formation_energy_ev_per_atom": 0.11, "refractive_index": 4.523, "tauc_gap_ev": 0.66, "bulk_modulus_gpa": 14.924, "shear_modulus_gpa": 7.582, "electronic_dielectric_constant": 16.934, "hse06_gap_between_levels_at_gamma_ev": 0.864, "failures": [], "structure_from_the_learned_potential": {"cubic_cell_side_angstrom": 14.644, "positions_angstrom": {"As": [[2.983, 8.149, 4.375], [7.869, 0.752, 2.857], [10.666, 7.445, 1.559], [5.697, 3.442, 3.918], [2.954, 13.95, 12.182], [11.496, 1.872, 9.014], [9.955, 12.514, 2.93], [6.307, 12.797, 10.806], [6.967, 7.228, 14.603], [4.951, 8.221, 1.046], [9.719, 1.55, 7.326], [11.647, 11.494, 10.075], [10.94, 4.247, 9.47], [5.711, 1.773, 2.07], [3.864, 12.514, 10.398], [0.809, 7.623, 7.631], [3.662, 12.823, 14.311], [7.616, 5.406, 1.486], [3.46, 13.031, 3.996], [3.33, 7.902, 13.785], [3.797, 14.356, 8.734], [4.894, 9.628, 4.942], [10.164, 10.39, 8.454], [8.199, 6.224, 8.278], [12.406, 14.605, 2.258], [3.637, 11.519, 5.97], [14.346, 12.725, 14.392], [4.672, 2.069, 5.723], [9.994, 5.218, 0.786], [8.111, 8.155, 6.692], [9.857, 5.538, 12.964], [10.496, 9.276, 4.811], [10.33, 6.943, 3.987], [4.609, 5.795, 9.137], [13.448, 0.055, 11.442], [12.797, 0.106, 13.84]], "Te": [[11.929, 3.759, 3.839], [13.928, 6.095, 11.436], [10.815, 13.044, 13.58], [11.128, 7.765, 12.214], [6.381, 3.498, 0.161], [1.525, 14.313, 5.375], [9.955, 13.465, 10.498], [1.685, 0.254, 1.113], [9.048, 0.866, 13.624], [0.718, 1.164, 8.429], [8.09, 11.678, 4.553], [7.712, 6.972, 4.377], [13.979, 5.646, 8.613], [12.859, 12.727, 8.074], [13.553, 5.637, 14.621], [10.036, 4.877, 7.002], [0.722, 11.575, 8.525], [11.608, 8.161, 8.574], [2.713, 4.01, 8.648], [9.789, 1.846, 1.425], [8.613, 8.999, 1.066], [4.411, 1.864, 10.173], [11.287, 14.053, 4.605], [1.986, 10.832, 14.339], [3.25, 5.477, 12.717], [8.972, 9.57, 12.505], [2.703, 2.801, 0.231], [0.268, 2.241, 11.006], [14.376, 12.809, 2.449], [12.668, 10.733, 13.866], [11.643, 10.396, 2.727], [8.085, 9.697, 9.847], [5.823, 11.183, 13.526], [2.316, 2.18, 4.609], [11.677, 3.702, 12.492], [14.026, 7.549, 3.609], [0.261, 8.756, 11.363], [2.133, 10.089, 2.419], [14.175, 5.112, 4.851], [13.891, 2.028, 2.808], [1.119, 10.805, 5.774], [8.145, 2.88, 4.598], [2.626, 6.207, 6.339], [8.632, 3.581, 10.619], [2.363, 8.283, 9.665], [5.687, 8.941, 7.338], [7.6, 1.655, 8.885], [0.587, 12.718, 11.537], [12.718, 9.021, 6.186], [4.165, 6.415, 2.761], [7.291, 13.448, 0.634], [6.219, 13.46, 8.146], [13.163, 2.118, 6.999], [5.562, 14.404, 4.812], [9.652, 13.534, 7.568], [0.683, 7.44, 1.085], [4.803, 9.073, 11.958], [0.074, 3.104, 14.037], [5.898, 0.41, 12.151], [5.697, 5.037, 11.485], [6.216, 4.794, 7.377], [6.197, 11.596, 2.499]]}}, "structure_relaxed_by_dft": {"cubic_cell_side_angstrom": 14.814, "positions_angstrom": {"As": [[2.967, 8.543, 4.386], [7.843, 0.821, 2.937], [10.621, 7.728, 1.762], [5.772, 3.684, 3.974], [2.999, 13.646, 12.066], [11.877, 1.916, 8.899], [9.9, 12.686, 2.9], [6.458, 12.987, 10.866], [6.995, 7.464, 0.087], [4.925, 8.532, 1.022], [9.933, 1.57, 7.4], [11.838, 11.65, 10.026], [11.339, 4.301, 9.384], [5.741, 1.931, 2.18], [4.11, 12.298, 10.316], [0.926, 7.811, 7.75], [3.752, 12.451, 14.205], [7.398, 5.696, 1.776], [3.761, 13.295, 4.01], [3.324, 8.077, 13.956], [3.994, 14.086, 8.556], [5.007, 9.852, 5.085], [10.251, 10.563, 8.515], [8.359, 6.436, 8.548], [11.809, 0.419, 1.877], [3.811, 11.832, 6.042], [14.459, 12.791, 14.364], [4.605, 2.288, 5.698], [9.819, 5.457, 1.295], [8.16, 8.354, 6.908], [9.617, 5.598, 13.634], [10.672, 9.621, 5.069], [10.407, 7.275, 4.223], [4.745, 5.801, 9.316], [13.67, 14.724, 11.318], [12.955, 14.722, 13.74]], "Te": [[11.827, 3.863, 4.429], [14.505, 6.188, 11.425], [10.877, 13.056, 13.491], [11.036, 7.645, 12.762], [6.544, 3.639, 0.276], [1.555, 14.573, 5.209], [10.189, 13.67, 10.455], [2.138, 14.787, 0.814], [8.92, 0.684, 13.584], [0.907, 1.121, 8.621], [8.102, 11.79, 4.564], [7.792, 7.114, 4.621], [14.091, 5.946, 8.685], [13.085, 12.837, 8.014], [13.475, 4.888, 0.519], [10.082, 4.977, 7.17], [0.726, 11.635, 8.776], [11.726, 8.358, 8.64], [2.815, 4.228, 8.419], [9.692, 1.934, 1.138], [8.572, 9.264, 1.263], [4.192, 1.498, 9.968], [11.1, 14.539, 4.346], [2.06, 10.478, 14.614], [3.235, 5.128, 12.814], [9.175, 9.692, 12.741], [3.284, 3.389, 0.149], [0.395, 1.986, 11.278], [0.097, 13.488, 2.127], [12.741, 10.844, 14.097], [11.723, 10.722, 2.933], [8.271, 9.853, 10.086], [6.012, 11.124, 13.623], [2.352, 2.31, 4.378], [11.703, 4.05, 13.176], [13.971, 7.574, 3.493], [0.358, 8.85, 11.434], [1.848, 10.5, 2.945], [14.263, 5.18, 4.872], [13.403, 2.325, 2.646], [1.252, 11.269, 5.72], [8.183, 2.904, 4.656], [2.583, 6.201, 6.453], [9.363, 3.572, 10.938], [2.537, 8.371, 9.784], [5.656, 8.983, 7.492], [8.177, 1.499, 9.383], [0.591, 12.543, 11.515], [12.979, 9.101, 6.258], [3.953, 6.795, 2.711], [7.125, 13.522, 0.68], [6.582, 13.607, 8.283], [13.656, 2.164, 6.997], [5.73, 14.787, 4.994], [10.068, 13.735, 7.448], [0.046, 7.303, 0.786], [4.882, 8.97, 12.076], [0.623, 2.271, 14.756], [5.829, 0.535, 12.007], [5.632, 4.572, 11.515], [6.524, 4.788, 7.721], [6.07, 11.707, 2.622]]}}, "run_times": ["melt and quench on a learned NEP in LAMMPS, and an anneal on PET-MAD-S 1.6, 6 runs (98 to 102 atoms): 731 to 1,128 s each on 4 vCPUs (AMD EPYC, Intel Xeon).", "r²SCAN+rVV10 relaxation in VASP, 6 runs (98 to 102 atoms): 862 to 3,211 s each on 16 vCPUs (AMD EPYC, Intel Xeon).", "r²SCAN response to a field in VASP, 2 runs (98 to 102 atoms): 2,784 to 3,278 s each on 16 vCPUs (AMD EPYC, Intel Xeon).", "r²SCAN+rVV10 force constants in VASP, 2 runs (98 to 102 atoms): 798 to 1,027 s each on 16 vCPUs (AMD EPYC).", "r²SCAN+rVV10 elastic constants in VASP, 6 runs (98 to 102 atoms): 836 to 1,924 s each on 16 vCPUs (AMD EPYC, Intel Xeon).", "HSE06 levels in VASP, 4 runs (98 to 102 atoms): 221 to 502 s each on 16 vCPUs (AMD EPYC).", "r²SCAN optical spectrum in VASP, 4 runs (98 to 102 atoms): 489 to 907 s each on 16 vCPUs (AMD EPYC, Intel Xeon).", "r²SCAN response to a field in VASP, with no result, 2 runs: 191 to 6,419 s each on 16 vCPUs (AMD EPYC)."]}